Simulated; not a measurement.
{"material": "amorphous Al₀.₅B₀.₅O₁.₀₉N₀.₂₇ on GaN", "family": "amorphous insulators on GaN and silicon carbide", "design": {"channel": "GaN", "host": "B", "guest": "Al", "share": 0.5, "nitrogen": 0.2}, "what": "one cell of amorphous Al₀.₅B₀.₅O₁.₀₉N₀.₂₇", "formula": "Al28B28N16O60", "method": "Quenched from the melt with the learned potential PET-MAD, which also gave the vibrations, and relaxed with its cell in r²SCAN (our DFT code). The gap with vibrations is from one snapshot, so its difference from the gap at rest is noisy. A gap is at Γ. It passes over one filled level for every 20 anions, and up to as many empty ones that are spread over fewer than ten atoms. The optical permittivity is from r²SCAN in VASP.", "check_against_measurements": {"summary": "Barriers for holes were compared with 18 photoemission values from three groups, mostly of simple oxides on GaN. A change of insulator within one group's values was 0.63 eV off, against 1.03 eV for predicting no change, but among the metal oxides alone it was hardly better than predicting no change. Barriers for electrons failed the same check (1.6 eV off, no better than no change), and oxynitrides, the interface's own dipole and the other properties are unchecked.", "properties": {"barrier for holes": {"bar": "missed, with an error in a change of 0.63 eV, where 0.5 was allowed and predicting no change gives 1.03", "least_change_taken_as_resolved": "0.65 eV"}}, "failed": {"barrier for electrons": "an error in a change of 1.63 eV, against a bar of 0.50 and 1.60 for predicting no change"}}, "known_limit": "Against 12 measured cases on GaN and SiC, ten of this method's conduction edges were within about 0.8 eV, as often high as low. MgO's was about 3 eV too low, and that of an oxide of Al and Ti 1.5 eV too high. So a change in the barrier for electrons between insulators was no better than predicting none.", "caveats": ["By our own rule, a cell is partly crystallised if its cations' strongest Bragg peak is over half a perfect crystal's. Glassy ones have 0.15 to 0.4 of it, and some lie between.", "The hybrid's gaps of these glasses can miss those of real films by about 2 eV either way. Silica's is 9.9 eV against a measured 8.9 (Afanas'ev and Stesmans, 2000), and MgO's barriers on GaN are 2.3 eV for holes and 0.1 for electrons, against a measured 1.2 and 2.8 (Supardan and colleagues, 2019)."], "quench_ps": 14.7, "partly_crystallised": false, "density_g_cm3": 2.273, "optical_permittivity_zz": 2.568, "gap_ev": {"r2scan": 4.751, "hse06": 5.742, "dielectric_dependent_pbe0": 7.74, "dielectric_dependent_pbe0_with_vibrations": 7.479}, "cations": {"Al": {"anions_around": 4.357, "median_bond_angstrom": 1.824}, "B": {"anions_around": 3.071, "median_bond_angstrom": 1.41}}, "largest_force_left_ev_angstrom": 0.041, "structure_from_learned_potential": {"lattice_angstrom": [[11.821, 0.0, 0.0], [0.0, 11.821, 0.0], [0.0, 0.0, 11.821]], "sites_fractional": [["B", 0.7224, 0.6512, 0.3774], ["O", 0.7537, 0.5477, 0.0811], ["Al", 0.2899, 0.0736, 0.1361], ["O", 0.0511, 0.1945, 0.2902], ["O", 0.2027, 0.371, 0.9355], ["O", 0.2752, 0.7829, 0.1486], ["Al", 0.1608, 0.4518, 0.8163], ["O", 0.1161, 0.0572, 0.4963], ["O", 0.7754, 0.6982, 0.4668], ["Al", 0.3535, 0.3244, 0.6939], ["B", 0.2396, 0.6856, 0.1021], ["O", 0.8163, 0.3522, 0.5307], ["Al", 0.4109, 0.7777, 0.2161], ["B", 0.9337, 0.1431, 0.6254], ["B", 0.8875, 0.7589, 0.7959], ["Al", 0.9622, 0.8384, 0.0231], ["Al", 0.8133, 0.228, 0.4258], ["O", 0.8422, 0.3073, 0.8784], ["N", 0.2819, 0.4177, 0.1582], ["B", 0.2361, 0.0393, 0.5275], ["O", 0.8564, 0.766, 0.6937], ["Al", 0.4795, 0.4309, 0.4762], ["Al", 0.7542, 0.4157, 0.8302], ["Al", 0.243, 0.8341, 0.4078], ["Al", 0.0653, 0.9355, 0.5768], ["O", 0.6143, 0.5991, 0.3867], ["O", 0.5173, 0.7604, 0.4529], ["Al", 0.6646, 0.01, 0.4826], ["N", 0.7705, 0.6501, 0.2626], ["O", 0.6186, 0.4129, 0.9075], ["O", 0.5054, 0.921, 0.9212], ["Al", 0.3194, 0.2497, 0.4403], ["O", 0.9456, 0.1568, 0.1233], ["O", 0.2024, 0.9987, 0.2213], ["O", 0.022, 0.4914, 0.8167], ["N", 0.2626, 0.8189, 0.822], ["N", 0.5286, 0.9664, 0.4354], ["N", 0.4799, 0.402, 0.7468], ["O", 0.0872, 0.4909, 0.1614], ["B", 0.5068, 0.6517, 0.4031], ["Al", 0.7968, 0.658, 0.9863], ["B", 0.9483, 0.5245, 0.8958], ["B", 0.2971, 0.2992, 0.188], ["O", 0.2012, 0.3857, 0.681], ["O", 0.4291, 0.0745, 0.2207], ["B", 0.2307, 0.0424, 0.9407], ["B", 0.2614, 0.1122, 0.7486], ["Al", 0.4828, 0.1806, 0.1276], ["N", 0.6911, 0.4164, 0.6879], ["O", 0.558, 0.5666, 0.6501], ["O", 0.1611, 0.0972, 0.0141], ["N", 0.6116, 0.3544, 0.4981], ["O", 0.0553, 0.8917, 0.1275], ["O", 0.4843, 0.2092, 0.4142], ["O", 0.8563, 0.7563, 0.1032], ["Al", 0.3011, 0.4781, 0.9982], ["B", 0.1284, 0.3504, 0.5906], ["O", 0.8517, 0.2232, 0.2868], ["O", 0.2625, 0.094, 0.6353], ["O", 0.4587, 0.4262, 0.3304], ["O", 0.4408, 0.5772, 0.4952], ["B", 0.5764, 0.4608, 0.6932], ["N", 0.3302, 0.2218, 0.0968], ["B", 0.7518, 0.5472, 0.195], ["N", 0.1952, 0.0264, 0.8222], ["B", 0.5042, 0.3989, 0.8627], ["Al", 0.3155, 0.2691, 0.9439], ["B", 0.8358, 0.7436, 0.2197], ["O", 0.2613, 0.5564, 0.8624], ["B", 0.9489, 0.1929, 0.2333], ["B", 0.9208, 0.3063, 0.5886], ["N", 0.316, 0.2082, 0.7976], ["O", 0.9821, 0.1593, 0.8671], ["Al", 0.3938, 0.5226, 0.2259], ["O", 0.9776, 0.9685, 0.9397], ["O", 0.17, 0.2823, 0.5015], ["N", 0.9033, 0.2349, 0.6952], ["O", 0.8856, 0.8189, 0.2901], ["O", 0.8331, 0.5362, 0.8754], ["N", 0.9393, 0.1935, 0.5135], ["O", 0.3788, 0.8624, 0.3434], ["N", 0.3355, 0.0013, 0.9938], ["B", 0.4809, 0.8618, 0.4172], ["O", 0.6748, 0.7202, 0.9378], ["Al", 0.5557, 0.7765, 0.9859], ["Al", 0.0245, 0.0179, 0.8031], ["Al", 0.5565, 0.4071, 0.0462], ["B", 0.1889, 0.4768, 0.2139], ["O", 0.1289, 0.6652, 0.0671], ["N", 0.6822, 0.1582, 0.4597], ["O", 0.2193, 0.5325, 0.3117], ["O", 0.3083, 0.0937, 0.4432], ["O", 0.7641, 0.9307, 0.5431], ["Al", 0.8311, 0.8042, 0.5509], ["B", 0.1242, 0.9162, 0.2147], ["O", 0.2277, 0.6917, 0.431], ["Al", 0.5901, 0.4155, 0.2582], ["O", 0.3769, 0.6557, 0.6727], ["N", 0.4274, 0.3866, 0.9568], ["Al", 0.9985, 0.7761, 0.3695], ["O", 0.7293, 0.4484, 0.2531], ["N", 0.9165, 0.7481, 0.9026], ["O", 0.4281, 0.7206, 0.92], ["Al", 0.364, 0.8579, 0.9273], ["B", 0.7081, 0.3774, 0.5757], ["O", 0.0181, 0.3797, 0.5933], ["O", 0.5248, 0.5062, 0.148], ["Al", 0.0697, 0.1834, 0.4328], ["O", 0.2881, 0.2648, 0.297], ["O", 0.3745, 0.3443, 0.5452], ["B", 0.1605, 0.6225, 0.3704], ["O", 0.5127, 0.8096, 0.1215], ["O", 0.9682, 0.0374, 0.6614], ["O", 0.3204, 0.6023, 0.0902], ["B", 0.5929, 0.2376, 0.4598], ["O", 0.1188, 0.8564, 0.3204], ["B", 0.4556, 0.6074, 0.6109], ["B", 0.9068, 0.2386, 0.8164], ["O", 0.231, 0.9139, 0.5329], ["B", 0.463, 0.018, 0.9708], ["O", 0.5216, 0.1076, 0.0046], ["Al", 0.4401, 0.0696, 0.3692], ["O", 0.978, 0.5464, 0.0074], ["O", 0.5713, 0.2971, 0.1526], ["Al", 0.0084, 0.102, 0.0094], ["Al", 0.3303, 0.679, 0.8094], ["O", 0.98, 0.8337, 0.5083], ["O", 0.4346, 0.652, 0.298], ["O", 0.0492, 0.6377, 0.3553], ["B", 0.0648, 0.5669, 0.0779], ["O", 0.09, 0.8908, 0.7226], ["B", 0.1908, 0.9005, 0.7832]]}, "structure_after_r2scan": {"lattice_angstrom": [[11.63, -0.325, -0.037], [-0.325, 12.093, -0.092], [-0.037, -0.092, 11.658]], "sites_fractional": [["B", 0.7123, 0.6567, 0.374], ["O", 0.7276, 0.5399, 0.075], ["Al", 0.2874, 0.0822, 0.1402], ["O", 0.0471, 0.19, 0.2836], ["O", 0.2098, 0.3724, 0.9357], ["O", 0.2962, 0.7922, 0.1094], ["Al", 0.1656, 0.4524, 0.8197], ["O", 0.1178, 0.0569, 0.4886], ["O", 0.7717, 0.706, 0.4616], ["Al", 0.3549, 0.3209, 0.6986], ["B", 0.2459, 0.6868, 0.0904], ["O", 0.8265, 0.3481, 0.5287], ["Al", 0.4199, 0.7724, 0.2097], ["B", 0.9369, 0.1377, 0.6214], ["B", 0.8823, 0.7589, 0.7891], ["Al", 0.9589, 0.8343, 0.0138], ["Al", 0.8168, 0.2267, 0.4247], ["O", 0.8508, 0.3032, 0.8761], ["N", 0.279, 0.4186, 0.1665], ["B", 0.2389, 0.043, 0.5237], ["O", 0.844, 0.7755, 0.6892], ["Al", 0.492, 0.4474, 0.4871], ["Al", 0.7598, 0.4018, 0.8258], ["Al", 0.2404, 0.8316, 0.4043], ["Al", 0.069, 0.9369, 0.5723], ["O", 0.6025, 0.6025, 0.393], ["O", 0.5171, 0.7685, 0.4484], ["Al", 0.661, 0.0171, 0.4865], ["N", 0.7548, 0.6562, 0.2554], ["O", 0.632, 0.3987, 0.9128], ["O", 0.5022, 0.9222, 0.9459], ["Al", 0.3331, 0.2558, 0.4375], ["O", 0.9315, 0.1448, 0.1195], ["O", 0.2029, 0.9976, 0.2245], ["O", 0.0263, 0.4901, 0.8243], ["N", 0.2582, 0.8192, 0.8339], ["N", 0.5223, 0.9708, 0.436], ["N", 0.4843, 0.394, 0.7603], ["O", 0.0878, 0.4901, 0.1517], ["B", 0.4952, 0.6586, 0.4055], ["Al", 0.7896, 0.6513, 0.9765], ["B", 0.9476, 0.5252, 0.8971], ["B", 0.2948, 0.302, 0.1909], ["O", 0.2098, 0.3854, 0.6847], ["O", 0.4313, 0.0834, 0.2178], ["B", 0.2294, 0.0433, 0.9462], ["B", 0.2623, 0.1106, 0.7525], ["Al", 0.488, 0.1928, 0.1263], ["N", 0.692, 0.4076, 0.6807], ["O", 0.5426, 0.5264, 0.6213], ["O", 0.1571, 0.0954, 0.0191], ["N", 0.624, 0.3622, 0.4743], ["O", 0.0588, 0.8865, 0.1171], ["O", 0.4883, 0.2133, 0.4053], ["O", 0.8499, 0.7504, 0.094], ["Al", 0.3095, 0.4799, 0.0037], ["B", 0.1367, 0.3471, 0.5919], ["O", 0.8467, 0.224, 0.2822], ["O", 0.2621, 0.0918, 0.6372], ["O", 0.45, 0.4254, 0.3441], ["O", 0.4244, 0.5901, 0.493], ["B", 0.5757, 0.4408, 0.6934], ["N", 0.3315, 0.2282, 0.0992], ["B", 0.738, 0.551, 0.1946], ["N", 0.196, 0.0235, 0.8261], ["B", 0.5135, 0.3941, 0.877], ["Al", 0.3204, 0.2752, 0.9477], ["B", 0.8265, 0.7457, 0.2114], ["O", 0.2665, 0.5595, 0.8681], ["B", 0.9416, 0.1875, 0.2285], ["B", 0.927, 0.2983, 0.5892], ["N", 0.3165, 0.208, 0.8026], ["O", 0.9808, 0.1525, 0.8666], ["Al", 0.3964, 0.5175, 0.2362], ["O", 0.97, 0.9633, 0.9341], ["O", 0.1774, 0.2804, 0.5037], ["N", 0.9054, 0.2255, 0.6935], ["O", 0.8816, 0.8214, 0.2812], ["O", 0.831, 0.5302, 0.87], ["N", 0.9436, 0.1893, 0.5095], ["O", 0.3766, 0.8568, 0.3339], ["N", 0.3331, 0.008, 0.9999], ["B", 0.4777, 0.8647, 0.4126], ["O", 0.6711, 0.7177, 0.9303], ["Al", 0.5605, 0.7832, 0.9874], ["Al", 0.0253, 0.0143, 0.7997], ["Al", 0.5899, 0.4292, 0.0598], ["B", 0.1835, 0.4756, 0.2172], ["O", 0.1307, 0.6681, 0.0687], ["N", 0.6805, 0.1628, 0.4669], ["O", 0.2009, 0.5294, 0.3209], ["O", 0.3143, 0.1006, 0.4447], ["O", 0.7614, 0.9379, 0.538], ["Al", 0.8256, 0.8152, 0.5458], ["B", 0.1244, 0.9128, 0.21], ["O", 0.2132, 0.6939, 0.4332], ["Al", 0.5903, 0.4105, 0.2802], ["O", 0.4002, 0.6557, 0.6891], ["N", 0.4391, 0.397, 0.9724], ["Al", 0.99, 0.7731, 0.3638], ["O", 0.7301, 0.4585, 0.259], ["N", 0.9174, 0.7396, 0.8936], ["O", 0.4266, 0.7272, 0.9298], ["Al", 0.3516, 0.854, 0.9601], ["B", 0.7169, 0.3782, 0.5642], ["O", 0.026, 0.3738, 0.5965], ["O", 0.5283, 0.5061, 0.1679], ["Al", 0.0761, 0.1805, 0.4268], ["O", 0.2807, 0.2619, 0.2981], ["O", 0.3895, 0.3441, 0.5516], ["B", 0.1444, 0.621, 0.3709], ["O", 0.5385, 0.8024, 0.1332], ["O", 0.9727, 0.0357, 0.6566], ["O", 0.3193, 0.6032, 0.0975], ["B", 0.5976, 0.2431, 0.4517], ["O", 0.1189, 0.8455, 0.3097], ["B", 0.4513, 0.6008, 0.6095], ["B", 0.9104, 0.231, 0.8158], ["O", 0.2313, 0.9184, 0.5256], ["B", 0.4623, 0.0228, 0.9791], ["O", 0.5229, 0.1176, 0.0024], ["Al", 0.4416, 0.0732, 0.3665], ["O", 0.968, 0.5542, 0.0112], ["O", 0.5804, 0.3068, 0.1614], ["Al", 0.0028, 0.0951, 0.008], ["Al", 0.332, 0.6861, 0.8167], ["O", 0.9761, 0.8377, 0.5016], ["O", 0.4241, 0.653, 0.2985], ["O", 0.0322, 0.6365, 0.3507], ["B", 0.0631, 0.57, 0.0781], ["O", 0.0918, 0.8894, 0.7181], ["B", 0.1914, 0.8981, 0.7878]]}, "run_times": ["r²SCAN and HSE06 on the channel's crystal in our DFT code (4 atoms): 11 s on 16 vCPUs (Intel Xeon).", "melt, quench and vibrations of the glass with PET-MAD, 6 runs (132 atoms): 3,272 to 4,086 s each on 4 vCPUs (AMD EPYC).", "r²SCAN relaxation of the glass in our DFT code, 6 runs (132 atoms): 160 to 416 s each on 16 vCPUs (AMD EPYC, Intel Xeon).", "levels of the glass in our DFT code, once with HSE06 and twice with dielectric-dependent PBE0, 6 runs (132 atoms): 178 to 920 s each on 16 vCPUs (AMD EPYC, Intel Xeon).", "melt and quench of the insulator on the channel with PET-MAD, 10 runs (318 atoms): 920 to 4,682 s each on 16 vCPUs (AMD EPYC, Intel Xeon).", "r²SCAN relaxation of the stack in our DFT code, 10 runs (408 atoms): 345 to 1,339 s each on 16 vCPUs (AMD EPYC, Intel Xeon)."]}